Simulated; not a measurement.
{"formula": "Ho2Fe17C3", "space_group": "R-3m", "property": "magnetic moments under pressure", "method": {"name": "r²SCAN, from cells of slightly less and more volume with the shape and atoms relaxed, at 0 K", "program": "our DFT code", "known_error": "In our tests of r²SCAN on three strongly magnetic metals, the net moment's fall with pressure was within 12% of the measured one in two of them, but three times too small in YFe₂, and in 29 crystals whose d ln m/d ln V was 1 or more, another meta-GGA found no magnetic order in half, and typically differed by a factor of two in the rest; none of those tests used our PAW files with 4f in the core."}, "notes": ["The remaining notes are on the crystal's structure and ground state.", "Ho is calculated as trivalent, with its 4f electrons held in the core, so their moment and levels are left out. Its PAW file is pslibrary's, regenerated with an added f projector that was set by agreement with VASP.", "r²SCAN puts the magnetic metals Cr, Fe and Co too low in energy beside many of their compounds, so one that has been made can seem unstable, most of all where that element is among its competing phases.", "r²SCAN can give a metal moments that are too large, or that the real one lacks, and can choose the wrong order."], "values": {"log_moment_slope_with_log_volume": 0.71, "hydrostatic_bulk_modulus_GPa": 155}, "structure": {"cell": {"a": 8.683, "c": 12.533}, "sites": [["Ho", "6c", 0, 0, 0.341], ["Fe", "6c", 0, 0, 0.0964], ["Fe", "9d", 0.5, 0, 0.5], ["Fe", "18f", 0.2834, 0, 0], ["Fe", "18h", 0.163, 0.837, 0.1797], ["C", "9e", 0.5, 0, 0]], "relaxed_in": "r²SCAN", "starting_structure": "a calculated one from the Materials Project"}, "ground_state": {"method": "r²SCAN", "program": "our DFT code", "energy_above_hull_meV_per_atom": 47, "magnetic_order_without_4f_moments": "ferromagnetic"}, "notes_on_the_results": {"notes": ["With 2% less and more volume (steps of 0.02 in ln V), and the shape and atoms relaxed, in the same magnetic order, the pressure changes by +3.22 and −2.97 GPa, which is a bulk modulus of 155 GPa. Each 1% of volume changes a by 0.36% and c by 0.28%.", "The integral of the spin density's size, which is 2.25 μB per atom, changes by −1.45% when squeezed and by +1.38% when stretched, so d ln m/d ln V is 0.71. The net moment changes by −0.551 and +0.492 μB per formula unit."]}, "run_times": {"this_property": ["Our DFT code, r²SCAN relaxation in a fixed cell, 5 runs (22 atoms, 400 k-points, spin-polarised): from 75 s (3 steps) to 3.8 min (4 steps) on 16 vCPUs (AMD EPYC), summing to 9.6 min."]}}